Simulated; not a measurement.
{"formula": "Cu3P8S6Cl3", "space_group": "Pnma", "property": "effective masses", "method": {"name": "r²SCAN without spin–orbit coupling or phonons, as the bare bands' conductivity masses, averaged over each edge's carriers at 300 K", "program": "The DFT code and BoltzTraP2 26.3.1"}, "notes": ["A carrier's mass is the harmonic mean over directions.", "The distance to the next band is the least at one k-point, among the states within 0.1 eV of the edge.", "Coordinates of k are in the reciprocal axes of the conventional cell.", "The remaining notes are on the crystal's structure and ground state.", "r²SCAN puts Cu's and Ag's filled d levels too high, so such a compound's gap is typically 0.6 to 1.1 eV too narrow, and can close."], "caution": "Some of these results are doubtful; see the notes after them.", "structure": {"cell": {"a": 6.28, "b": 26.41, "c": 11.399}, "sites": [["Cu", "4c", 0.1943, 0.25, 0.1427], ["Cu", "8d", 0.2309, 0.0021, 0.3559], ["P", "8d", 0.0933, 0.1794, 0.0538], ["P", "8d", 0.1439, 0.0695, 0.9313], ["P", "8d", 0.1372, 0.5701, 0.9499], ["P", "8d", 0.1611, 0.6058, 0.131], ["S", "8d", 0.0796, 0.6304, 0.8363], ["S", "8d", 0.1084, 0.6825, 0.0947], ["S", "8d", 0.1685, 0.6299, 0.4899], ["Cl", "4c", 0.0592, 0.25, 0.3319], ["Cl", "8d", 0.1308, 0.5092, 0.6669]], "relaxed_in": "r²SCAN", "starting_structure": "a calculated one from the Materials Project"}, "values": {"electron_mass_mₑ": 4.6, "electron_masses_by_direction_mₑ": {"along b": 2.9, "along a": 4.4, "along c": 11}, "electron_density_of_states_mass_mₑ": 5.7, "effective_density_of_conduction_states_at_300_K_per_cm3": 3.4e+20, "conduction_bottom_at": "near k = (0.32, 0, 0)", "distance_to_the_next_conduction_band_eV": 0.0, "hole_mass_mₑ": 1.5, "hole_masses_by_direction_mₑ": {"along b": 0.97, "along c": 2.1, "along a": 2.3}, "hole_density_of_states_mass_mₑ": 2.1, "effective_density_of_valence_states_at_300_K_per_cm3": 7.6e+19, "valence_top_at": "near k = (0, 0, 0.14)", "distance_to_the_next_valence_band_eV": 0.0}, "ground_state": {"method": "r²SCAN", "program": "dft", "energy_above_hull_meV_per_atom": 0, "magnetic_order": "none"}, "notes_on_the_results": {"on_the_method": {"known_error": "We have no test on bands as narrow as its electrons', whose masses depend strongly on the functional, and whose real carriers often hop as small polarons, while in our tests the holes' masses of nine semiconductors were 13% off HSE06's."}}, "run_times": {"this_property": ["r²SCAN single point with band energies, 8 runs (80 atoms, 6 k-points): from 18 s (bands at 12 k-points) to 9.9 min (bands at 160 k-points) on 16 vCPUs, summing to 36 min.", "BoltzTraP2, band interpolation and Boltzmann transport (80 atoms, 20 bands, 453 irreducible k-points): 5 s on 4 vCPUs (AMD EPYC).", "Together these used 9.7 vCPU-hours."]}}